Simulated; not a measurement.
{"formula": "KNaZnCl4", "space_group": "P2_1/m", "property": "electric field gradients and quadrupole couplings", "method": {"name": "r²SCAN+rVV10", "program": "dft", "known_error": "In our tests on 74 crystals, 83 quadrupole couplings of various elements lay typically 10% from the measured ones, and within 25% four times in five, though small ones can be far off."}, "notes": ["The gradients are for atoms at rest. Vzz is the tensor's principal value of largest size. A coupling is the size of eQVzz/h, for the isotope's tabulated quadrupole moment Q (Stone, IAEA, INDC(NDS)-0833, 2021). A site's number counts its element's sites in the structure's order.", "The remaining notes are on the crystal's structure and ground state.", "The gap of a halide in r²SCAN+rVV10 is typically 25 to 35% too narrow, by our tests."], "caution": "Some of these results are doubtful; see the notes after them.", "structure": {"cell": {"a": 6.621, "b": 6.853, "c": 8.236, "beta": 107.39}, "sites": [["K", "2e", 0.2443, 0.25, 0.0564], ["Na", "2e", 0.2204, 0.25, 0.5549], ["Zn", "2e", 0.7672, 0.25, 0.6769], ["Cl", "2e", 0.5504, 0.25, 0.411], ["Cl", "2e", 0.5786, 0.25, 0.8636], ["Cl", "4f", 0, 0.4974, 0.2722]], "relaxed_in": "r²SCAN+rVV10", "starting_structure": "a calculated one from the Alexandria database"}, "values": {"sites": {"K": {"Vzz_1e21_V_per_m2": -1.14, "asymmetry": 0.29, "isotope": "39K", "quadrupole_coupling_size_MHz": 1.67, "highest_NQR_line_MHz": 0.845}, "Na": {"Vzz_1e21_V_per_m2": -0.42, "asymmetry": 0.93, "isotope": "23Na", "quadrupole_coupling_size_MHz": 1.05, "highest_NQR_line_MHz": 0.595}, "Zn": {"Vzz_1e21_V_per_m2": 1.58, "asymmetry": 0.76, "isotope": "67Zn", "quadrupole_coupling_size_MHz": 4.67, "highest_NQR_line_MHz": 1.29}, "Cl1": {"Vzz_1e21_V_per_m2": 10.8, "asymmetry": 0.12, "Vzz_axis": "towards a neighbouring Zn", "isotope": "35Cl", "quadrupole_coupling_size_MHz": 21.3, "highest_NQR_line_MHz": 10.7}, "Cl2": {"Vzz_1e21_V_per_m2": 10.0, "asymmetry": 0.06, "Vzz_axis": "towards a neighbouring Zn", "isotope": "35Cl", "quadrupole_coupling_size_MHz": 19.8, "highest_NQR_line_MHz": 9.89}, "Cl3": {"Vzz_1e21_V_per_m2": 7.87, "asymmetry": 0.1, "Vzz_axis": "towards a neighbouring Zn", "isotope": "35Cl", "quadrupole_coupling_size_MHz": 15.5, "highest_NQR_line_MHz": 7.79}}}, "ground_state": {"method": "r²SCAN+rVV10", "program": "dft", "energy_above_hull_meV_per_atom": 16, "magnetic_order": "none"}, "notes_on_the_results": {"notes": ["By Löwdin's projections, Cl1's p orbital along the axis of Vzz holds 1.81 electrons, and the two across it 1.96 each on average; Cl2's p orbital along the axis of Vzz holds 1.82 electrons, and the two across it 1.95 each on average; Cl3's p orbital along the axis of Vzz holds 1.83 electrons, and the two across it 1.94 each on average. These counts move charge from anions to cations, so they compare only between sites with like neighbours, and to about 0.03 electron. In our tests an imbalance of under 0.2 electron followed the gradient poorly.", "Where the asymmetry is near 1, Vzz's sign and axis say little."]}, "run_times": {"this_property": ["r²SCAN+rVV10 single point with electric field gradients (14 atoms, 120 k-points): 22 s on 16 vCPUs (Intel Xeon).", "r²SCAN+rVV10 single point (14 atoms, 120 k-points): 20 s on 16 vCPUs (Intel Xeon).", "Together these used 11 vCPU-minutes."]}}